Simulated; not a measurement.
{"formula": "MnAlIrO6", "space_group": "P-31c", "property": "lattice thermal conductivity", "of": {"temperature_K": 600}, "method": {"name": "the phonons' Boltzmann equation with three-phonon, four-phonon and isotope scattering but none by electrons or spins, and wave-like tunnelling between branches, on forces from r²SCAN+U", "program": "The DFT code, phono3py 4.13 and FourPhonon 1.3, with our own scripts for the force constants", "known_error": "In our test on six metals, against the lattice's part in published calculations that have the electrons' scattering, three came within 15% and three were about 2 to 4 times too high, and four carbides and nitrides that we checked for their high values were 4 to 9 times too high."}, "notes": ["The crystal is taken as perfectly ordered, and any mixing of its elements on one kind of site, as in a solid solution, would usually lower the conductivity, and greatly if their masses differ widely.", "The conductivity is a mean over directions, for the perfect lattice as it is at 0 K, whether or not that survives to this temperature.", "The force constants were fitted to the forces in 78 randomly displaced supercells, without the long-range forces of Born charges, which need a gap.", "The forces are those of the ferrimagnetic state that was calculated, at 0 K. Heat that the spins carry is left out, and so is their scattering of phonons. That scattering would lower the lattice's part, above all where the spins are disordered.", "The strongest bonds set the cubic forces' share, which says little of a loosely held atom.", "The carriers' medians are weighted by the heat that each mode carries, and that of the free path needn't be the product of the other two. These medians follow whichever modes still carry the heat, so more scattering can raise them.", "Branches are counted from the lowest at each wavevector.", "The phonons' mesh has 405 wavevectors, and a listed mode's share of the heat is that of all its equivalent wavevectors together. The modes nearest Γ also stand for the longer waves that the mesh misses, so their shares, and those of the lowest frequencies, depend on the mesh.", "Tunnelling between branches is in the conductivity, and is left out of the shares of the heat and of the medians.", "The heat capacity and the diffusivity too are the vibrations' alone.", "The supercells' electrons are smeared by 0.2 eV, which weakens any anomaly that comes from the Fermi surface.", "Wavevectors q are in the reciprocal axes of the conventional cell.", "The values leave out spin–orbit coupling.", "The remaining notes are on the crystal's structure and ground state.", "The magnetic orders were compared without spin–orbit coupling, which is strong on Ir, and can change which is lowest.", "r²SCAN+U can choose the wrong magnetic order, or give one to a crystal that really has none."], "caution": "Some of these results are doubtful; see the notes after them.", "structure": {"cell": {"a": 4.855, "c": 8.414}, "sites": [["Mn", "2b", 0, 0, 0], ["Al", "2c", "1/3", "2/3", 0.25], ["Ir", "2d", "2/3", "1/3", 0.25], ["O", "12i", 0.0103, 0.3425, 0.1271]], "relaxed_in": "r²SCAN+U (U = 1.7 eV on Mn)", "starting_structure": "a calculated one from the Alexandria database"}, "values": {"conductivity_W_per_m_K": 4.5, "conductivity_by_axis_W_per_m_K": {"a": 4.8, "b": 4.8, "c": 3.7}, "isotopically_pure_conductivity_W_per_m_K": 4.5, "conductivity_in_100_nm_grains_W_per_m_K": 3.8, "conductivity_by_axis_within_one_100_nm_grain_W_per_m_K": {"a": 4.1, "b": 4.1, "c": 3.2}, "frequency_below_which_heat_is_carried_in_100_nm_grains_cm-1": {"50%": 101, "90%": 321}, "percent_of_heat_by_the_lowest_three_branches_in_100_nm_grains": 67, "lattice_thermal_diffusivity_mm2_per_s": 1.1, "isochoric_heat_capacity_MJ_per_m3_K": 3.96, "heat_carriers": {"median_free_path_nm": 13, "median_speed_km_per_s": 3.6, "median_lifetime_ps": 3.7, "percent_of_heat_capacity_that_carries_half_the_heat": 1.1}, "frequency_below_which_heat_is_carried_cm-1": {"50%": 95, "90%": 297}, "percent_of_heat_by_frequency_cm-1": {"0 to 50": 20, "50 to 100": 35, "100 to 150": 27, "150 to 200": 4, "200 to 250": 2, "250 to 300": 3, "300 to 350": 3, "350 to 400": 2, "400 to 450": 2, "over 450": 3}, "percent_of_heat_by_branch": {"1": 27, "2": 26, "3": 19, "4": 5, "5": 5, "6": 3, "7 to 54": 15}, "modes_that_carry_the_most_heat": [{"branch": 1, "at": "q = (1/9, 0, 1/5)", "equivalent_wavevectors": 12, "frequency_cm-1": 43, "speed_km_per_s": 3.6, "lifetime_ps": 21, "percent_of_heat": 8.0}, {"branch": 2, "at": "q = (1/9, 0, 0)", "equivalent_wavevectors": 6, "frequency_cm-1": 40, "speed_km_per_s": 4.5, "lifetime_ps": 14, "percent_of_heat": 4.7}, {"branch": 3, "at": "q = (1/9, 0, 0)", "equivalent_wavevectors": 6, "frequency_cm-1": 61, "speed_km_per_s": 6.7, "lifetime_ps": 5.6, "percent_of_heat": 4.4}, {"branch": 3, "at": "q = (1/9, 0, 1/5)", "equivalent_wavevectors": 12, "frequency_cm-1": 78, "speed_km_per_s": 6.3, "lifetime_ps": 2.8, "percent_of_heat": 3.1}, {"branch": 2, "at": "q = (1/9, 0, 1/5)", "equivalent_wavevectors": 12, "frequency_cm-1": 48, "speed_km_per_s": 4.3, "lifetime_ps": 5.5, "percent_of_heat": 2.9}, {"branch": 2, "at": "q = (2/9, 0, 1/5)", "equivalent_wavevectors": 12, "frequency_cm-1": 79, "speed_km_per_s": 3.9, "lifetime_ps": 5.4, "percent_of_heat": 1.8}, {"branch": 2, "at": "q = (2/9, −1/9, 1/5)", "equivalent_wavevectors": 6, "frequency_cm-1": 75, "speed_km_per_s": 4.0, "lifetime_ps": 9.4, "percent_of_heat": 1.7}, {"branch": 1, "at": "q = (2/9, 0, 2/5)", "equivalent_wavevectors": 12, "frequency_cm-1": 83, "speed_km_per_s": 3.2, "lifetime_ps": 7.7, "percent_of_heat": 1.7}], "heat_capacity_weighted_anharmonic_linewidth_percent_of_frequency": 2.8, "cubic_forces_at_classical_thermal_displacements_percent_of_harmonic": 19, "four_phonon_percent_of_heat_carrying_phonons_scattering": 5, "tunnelling_percent_of_conductivity": 13}, "ground_state": {"method": "r²SCAN+U", "program": "dft", "energy_above_hull_meV_per_atom": 121, "magnetic_order": "ferrimagnetic"}, "notes_on_the_results": {"notes": ["In r²SCAN+U the crystal has no gap, or one of under 0.1 eV. Heat that electrons carry, which is most of a good metal's, is left out, and so is their scattering of phonons. In our test, InAs, InSb and black phosphorus, whose calculated gaps are under 0.1 eV, came within 13% of their measured conductivities. Cu, TiC and θ-TaN came within 15% of the lattice's part in published calculations that have that scattering, but W was 4 times as high. Al was about 2 to 3.5 times as high as published even without it. TiN, HfN, TaC and NbC, which were checked for their high values, were 4 to 9 times as high as published lattice parts.", "The conductivity would be 5% higher without four-phonon scattering, and 1% lower in the relaxation-time approximation.", "Our own correction for the longest sound waves, which phono3py's mesh samples poorly, gives 11% of the conductivity.", "The grains' walls are taken to scatter every phonon. The conductivity in grains includes 0.59 W/(m K) of tunnelling, which was calculated again with the walls' scattering added to the modes' widths. The values by axis within one grain include tunnelling.", "Tunnelling isn't calculated again for the mean values without four-phonon scattering and with one isotope of each element, but is held at 0.59 W/(m K).", "By the fitted force constants, the lowest optical mode at Γ is 123 cm⁻¹, moving the atoms mostly perpendicular to c, with 69% of its kinetic energy on Ir and 23% on O; and the lowest mode of the waves that double the cell, at A, is 80 cm⁻¹, moving the atoms mostly perpendicular to c, with 57% of its kinetic energy on Ir, 25% on O and 11% on Mn. A mode can be low because its atoms are heavy, so these shares needn't show which atom is held most loosely. But a separate calculation by frozen waves gave 72 cm⁻¹ for the lowest optical mode at Γ. So at least one of the two calculations is off there, and the conductivity may be too.", "A separate calculation of its harmonic spectrum, by frozen waves, found no imaginary mode at its own wavevectors.", "The remaining notes are on the crystal's structure and ground state.", "The crystal comes out as a metal with its U, which suits insulators: a U favours moments, and an order of charges or orbitals that would open a gap can be missed."]}, "run_times": {"this_property": ["Drawing of randomly displaced supercells: 2 s on 4 vCPUs (AMD EPYC).", "r²SCAN+U single point, 82 runs (spin-polarised): from 40 s (54 atoms, 3×3×3 k-mesh) to 4.9 min (90 atoms, 48 k-points) on 16 vCPUs, summing to 2.5 h.", "phono3py and FourPhonon, phonon Boltzmann transport with three-phonon scattering and randomly sampled four-phonon processes, after a fit of force constants to given forces (18 atoms, 405 three-phonon q-points): 3.2 min on 16 vCPUs (AMD EPYC).", "Together these used 41 vCPU-hours."]}}